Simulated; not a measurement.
{"formula": "BaSe2O5", "space_group": "P2_1/c", "property": "elastic stiffness", "method": {"name": "r²SCAN, from the stresses under strains of about 1% with the atoms relaxed, at 0 K", "program": "dft", "known_error": "In our tests of r²SCAN on semiconductors and insulators without moments, the bulk modulus was typically 6% from the measured one (167 crystals), and the shear modulus 4%, mostly too high (57)."}, "notes": ["The constants are the independent ones, in Voigt's notation, with x along a and y in the plane of a and b.", "The first three moduli are a polycrystal's, as Hill's means of Reuss's and Voigt's bounds, and they give the sound speeds and the Debye temperature. The hydrostatic bulk modulus is a single crystal's, in the limit of zero pressure. The minimum conductivity is Cahill's estimate of what vibrations alone would carry in the same solid fully disordered, at high temperature, and isn't the crystal's.", "An elastically stable crystal can still have unstable vibrations.", "The remaining notes are on the crystal's structure and ground state.", "The gap in r²SCAN is typically 20 to 30% too narrow, by our tests."], "structure": {"cell": {"a": 4.577, "b": 11.756, "c": 9.786, "beta": 92.48}, "sites": [["Ba", "4e", 0.2434, 0.1692, 0.4619], ["Se", "4e", 0.1852, 0.6053, 0.7436], ["Se", "4e", 0.2688, 0.5808, 0.355], ["O", "4e", 0.1169, 0.0358, 0.1578], ["O", "4e", 0.1554, 0.1566, 0.7584], ["O", "4e", 0.2335, 0.6913, 0.4598], ["O", "4e", 0.2404, 0.5585, 0.9043], ["O", "4e", 0.2887, 0.6388, 0.2001]], "relaxed_in": "r²SCAN", "starting_structure": "a calculated one from the Materials Project"}, "values": {"bulk_modulus_GPa": 38.6, "shear_modulus_GPa": 20.5, "young_modulus_GPa": 52.2, "poisson_ratio": 0.27, "elastically_stable": true, "elastic_constants_GPa": {"C11": 82.9, "C12": 23.2, "C13": 23.4, "C22": 61.3, "C23": 18.3, "C33": 78.4, "C44": 18.3, "C55": 18.6, "C66": 17.2, "C15": -1.6, "C25": 7.1, "C35": -0.7, "C46": 3.8}, "density_g_per_cm3": 4.74, "hydrostatic_bulk_modulus_GPa": 37.9, "bulk_modulus_bounds_GPa": [37.9, 39.2], "shear_modulus_bounds_GPa": [19.6, 21.3], "universal_anisotropy_index": 0.48, "bulk_over_shear_modulus": 1.88, "young_moduli_along_x_y_z_GPa": [69.6, 49.8, 69.1], "linear_compressibilities_along_x_y_z_per_TPa": [6.39, 11.9, 8.03], "longitudinal_sound_speed_km_per_s": 3.73, "transverse_sound_speed_km_per_s": 2.08, "mean_sound_speed_km_per_s": 2.31, "debye_temperature_K": 271, "minimum_lattice_thermal_conductivity_W_per_m_K": 0.68}, "ground_state": {"method": "r²SCAN", "program": "dft", "energy_above_hull_meV_per_atom": 0, "magnetic_order": "none"}, "run_times": {"this_property": ["r²SCAN relaxation in a fixed cell for the elastic constants, 9 runs (32 atoms, 40 k-points): from 37 s (4 steps) to 62 s (8 steps) on 16 vCPUs (AMD EPYC), summing to 7.8 min."]}}